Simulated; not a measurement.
{"material": "amorphous SiO₂/largely crystalline HfO₂ with an oxide layer of Nb, at 10.9×10¹⁴ cations/cm²", "family": "thinner and thicker dipole layers between amorphous silica and largely crystalline hafnia", "design": {"dopant": "Nb", "codopant": null, "share": 50, "cations": 12}, "added_cations_1e14_per_cm2": {"Nb": 10.88}, "method": "Learned potentials made this structure. NEP89 quenched the two films, and PET-MAD relaxed them, and then, with every mass set to 25 u, melted the middle of the stack at 5000 K, held it at 3200 K for 4.5 ps, cooled it to 1400 K in 9 ps and then to 100 K, and relaxed it. r²SCAN at 500 eV (PAW, Γ point, dipole correction) then relaxed it for up to 12 steps, towards 0.12 eV/Å. Atoms tagged 0 stayed where the potentials put them, and those tagged 2 moved as one body. The undoped stacks' and crystalline oxides' values were calculated beforehand in the DFT code, with the same PAW files. A threshold shift is the vacuum step of a blank, which is the same stack with a layer of HfO₂, less this stack's. The blank's layer has as many cations as this one. What HSE06 adds to the blank is taken from a blank with eight. No cell was tested for whether bonds still join the silica to the hafnia.", "check_against_measurements": "At this dose the method failed its check. With La, Al and Y, mean shifts from the blank were 0.37 V off, where predicting no shift gives 0.29, though the three came out in the measured order. From the stack with no layer, which wasn't the check's zero, they were 0.20 V off. The measured values were interpolated or scaled from other doses, and the other elements and quantities are unchecked at this one. No measured shift was compared for Nb.", "limits": "There is no silicon channel, gate metal or fixed charge, and the layer was put at the interface by hand. The potentials have no explicit long-range electrostatics. PET-MAD's energies favour large dipoles more than r²SCAN's do, so it probably exaggerates differences between layers. The slab's free faces can set its gap. The melt's height is fixed by an assumed volume for each oxide, which the added thickness mostly repeats.", "note": "This is one small glass. Its step scatters from glass to glass by 0.6 to 1.2 V, depending on the layer, so only the mean of many is a prediction. A state's shares are as the DFT code divides it among the atoms, and another division would give other shares.", "zero_of_the_shifts": "The blank only adds HfO₂ to HfO₂, which should shift nothing, yet its vacuum step lies 0.41 ± 0.05 V from that of the stack with no layer, for an unknown cause. So the zero of these shifts is unsure by about that much, and those from the blank were mostly more negative than the measured ones.", "threshold_shift_of_all_cells_V": {"mean": -0.447, "standard_error": 0.063, "cells": 127, "mean_from_the_stack_with_no_layer": -0.03}, "r2SCAN": {"vacuum_step_hafnia_less_silica_eV": -0.051, "slab_gap_eV": 2.534, "highest_filled_state_shares": {"O": 0.96, "Si": 0.0, "Hf": 0.04, "Nb": 0.0}, "lowest_empty_state_shares": {"O": 0.3, "Si": 0.01, "Hf": 0.01, "Nb": 0.68}, "threshold_shift_V": -1.205, "largest_force_left_eV_per_angstrom": 0.076, "dopants": {"Nb": {"effective_coordination_number": 4.77, "oxygen_bond_angstrom": 1.928, "share_of_its_oxygens_on_Si": 0.13, "share_of_its_oxygens_on_Hf": 0.67}}, "Si_O_Si_bridges": 45, "oxygens_on_one_Si": 6, "O_O_bonds": 0}, "HSE06_on_that_structure": {"vacuum_step_hafnia_less_silica_eV": -0.098, "slab_gap_eV": 3.599}, "structure_from_the_learned_potentials": {"cell_angstrom": [10.5, 10.5, 31.0], "elements": "O Si Si O O Si Si O O Si O O Si O O O O O Si O O O O O O O O O Si O O Si O O O Si Si O O O Si O O O Si O O Si O O Si Si Si O Si O O O O Si O O Si Si Si O Si Si O O O O Hf Hf O Hf Hf O O O Hf Hf O O O O O O O O O O Hf O O O Hf Hf Hf O O O O O O Hf O Hf O O O O O O O O O Hf Hf Hf O O O Hf O O O Hf O O Hf Hf Hf O O Hf O O Hf O O Hf O Hf O O O Nb O O O O O O O Nb O Nb O O Nb O O O Nb O O O Nb O O Nb O O Nb Nb O Nb O O O Nb O Nb O O", "tags": "100010111110100100110000101010101110111100001000010111000110101000100110121112112212122212122221121221112221121211222221211111121211212222111122111111111111111111111111111111111111111111", "positions_angstrom": [[10.075, 0.252, 9.575], [2.773, 7.508, 5.891], [5.548, 6.995, 6.695], [3.584, 1.217, 7.636], [2.78, 1.961, 11.8], [3.217, 6.475, 8.401], [0.057, 4.72, 10.301], [8.431, 1.732, 11.335], [4.516, 9.503, 9.3], [4.059, 8.428, 10.484], [8.299, 2.54, 8.919], [2.497, 7.604, 7.49], [5.678, 7.455, 12.862], [8.548, 8.969, 5.733], [0.393, 4.509, 6.47], [1.038, 10.333, 11.992], [6.854, 7.806, 7.207], [10.115, 5.268, 8.833], [4.012, 0.56, 9.028], [3.355, 9.49, 11.603], [9.142, 8.653, 8.303], [6.147, 5.694, 5.933], [2.276, 0.732, 5.504], [8.913, 0.657, 7.27], [9.02, 9.617, 11.59], [10.33, 0.14, 5.126], [3.185, 0.176, 14.054], [8.212, 4.478, 7.177], [2.434, 0.404, 11.382], [4.796, 1.503, 5.354], [9.136, 4.181, 10.901], [2.027, 4.667, 6.423], [3.148, 7.182, 9.886], [2.778, 4.63, 12.132], [5.125, 1.644, 9.546], [0.05, 9.358, 8.724], [5.304, 3.275, 9.334], [2.556, 0.56, 9.776], [5.21, 7.61, 11.298], [10.394, 7.96, 12.726], [6.69, 4.342, 6.634], [7.545, 0.778, 5.01], [4.416, 7.71, 5.739], [2.776, 3.269, 6.014], [8.758, 0.332, 10.564], [5.593, 3.934, 7.776], [2.401, 5.958, 5.455], [9.656, 5.201, 7.285], [9.346, 6.672, 6.674], [5.309, 0.441, 19.552], [8.824, 0.057, 5.738], [2.682, 3.439, 11.035], [0.08, 9.072, 11.55], [0.587, 8.543, 10.063], [1.202, 10.078, 5.831], [2.55, 5.073, 7.911], [4.798, 6.534, 8.055], [1.224, 3.562, 10.277], [3.888, 3.785, 9.964], [6.364, 1.635, 5.767], [6.54, 3.641, 10.368], [6.475, 1.238, 7.349], [8.07, 3.068, 10.445], [3.366, 1.736, 6.12], [7.773, 1.135, 8.332], [0.888, 9.844, 7.421], [1.712, 5.808, 12.535], [8.456, 7.984, 6.999], [6.737, 3.186, 5.522], [2.46, 7.222, 12.898], [7.5, 0.109, 9.548], [1.851, 8.677, 5.238], [2.427, 2.796, 21.706], [4.616, 2.188, 25.564], [9.85, 5.691, 22.032], [8.441, 5.934, 20.568], [1.273, 6.018, 21.464], [2.865, 1.04, 25.988], [1.602, 7.917, 20.853], [9.789, 5.39, 19.093], [2.863, 10.105, 24.461], [6.368, 10.104, 24.459], [7.525, 9.794, 17.917], [4.615, 3.441, 23.983], [8.169, 10.124, 20.269], [6.368, 8.731, 25.929], [9.866, 8.73, 25.941], [8.126, 8.693, 23.978], [2.406, 0.258, 16.856], [2.863, 6.292, 25.99], [4.881, 5.744, 20.163], [4.616, 0.716, 24.174], [9.863, 4.85, 24.465], [8.115, 5.969, 24.17], [6.366, 1.039, 25.988], [2.72, 10.092, 22.352], [8.057, 8.904, 21.944], [4.615, 7.438, 25.561], [8.991, 5.86, 17.136], [1.107, 8.692, 23.978], [8.118, 3.443, 23.981], [9.884, 9.86, 22.294], [6.321, 9.946, 22.273], [4.287, 1.874, 21.665], [1.114, 0.72, 24.172], [2.862, 4.852, 24.468], [4.614, 5.966, 24.175], [0.865, 4.191, 18.798], [6.966, 7.137, 21.712], [6.367, 3.48, 25.936], [5.855, 4.73, 22.336], [8.118, 0.719, 24.169], [5.565, 3.531, 18.767], [3.623, 3.641, 20.252], [1.114, 3.441, 23.985], [2.861, 8.732, 25.929], [6.365, 6.291, 25.988], [8.118, 2.186, 25.563], [6.365, 4.853, 24.465], [6.848, 9.799, 16.044], [4.616, 8.691, 23.978], [2.577, 3.886, 17.715], [2.961, 5.415, 22.349], [4.966, 6.607, 21.944], [2.918, 10.062, 19.696], [7.695, 2.065, 18.265], [7.297, 4.411, 20.32], [8.117, 7.438, 25.561], [9.818, 8.086, 17.176], [9.861, 3.478, 25.939], [1.016, 9.929, 21.07], [3.134, 7.746, 19.283], [1.112, 7.44, 25.562], [1.058, 4.031, 20.821], [9.862, 6.287, 25.99], [9.866, 10.1, 24.463], [9.865, 1.035, 25.99], [1.113, 5.967, 24.174], [4.452, 10.342, 21.471], [8.241, 9.28, 14.635], [1.354, 1.411, 20.987], [6.293, 2.974, 16.812], [2.865, 3.481, 25.94], [1.114, 2.186, 25.567], [8.032, 4.131, 16.75], [7.307, 7.336, 12.793], [5.052, 8.783, 13.551], [4.87, 6.475, 15.81], [10.328, 2.63, 18.17], [5.216, 6.254, 13.89], [3.983, 6.499, 17.77], [9.187, 7.906, 20.533], [0.424, 5.169, 16.852], [10.253, 2.97, 15.409], [5.262, 4.763, 16.639], [4.029, 4.753, 18.546], [6.832, 2.065, 21.047], [1.529, 4.404, 15.419], [8.954, 6.522, 15.131], [1.894, 8.312, 17.824], [3.81, 1.471, 15.403], [5.242, 2.501, 14.994], [0.655, 5.873, 11.271], [4.356, 8.241, 20.964], [9.341, 2.077, 16.651], [10.057, 0.332, 16.574], [4.488, 1.78, 17.316], [7.493, 1.356, 15.958], [0.895, 9.407, 16.725], [2.215, 5.857, 19.501], [1.261, 8.956, 14.997], [8.811, 7.764, 13.822], [2.996, 5.408, 15.411], [7.97, 6.961, 18.561], [7.108, 0.974, 19.594], [3.908, 10.488, 18.076], [0.879, 5.187, 13.806], [5.631, 3.603, 20.848], [6.262, 7.664, 16.063], [0.038, 9.73, 19.177], [2.408, 2.708, 15.184], [8.958, 8.741, 18.764], [4.588, 8.84, 18.14], [3.108, 8.766, 13.965], [3.57, 7.928, 15.504], [4.988, 10.322, 16.029]]}, "structure_after_r2SCAN": {"cell_angstrom": [10.5, 10.5, 31.0], "elements": "O Si Si O O Si Si O O Si O O Si O O O O O Si O O O O O O O O O Si O O Si O O O Si Si O O O Si O O O Si O O Si O O Si Si Si O Si O O O O Si O O Si Si Si O Si Si O O O O Hf Hf O Hf Hf O O O Hf Hf O O O O O O O O O O Hf O O O Hf Hf Hf O O O O O O Hf O Hf O O O O O O O O O Hf Hf Hf O O O Hf O O O Hf O O Hf Hf Hf O O Hf O O Hf O O Hf O Hf O O O Nb O O O O O O O Nb O Nb O O Nb O O O Nb O O O Nb O O Nb O O Nb Nb O Nb O O O Nb O Nb O O", "tags": "100010111110100100110000101010101110111100001000010111000110101000100110121112112212122212122221121221112221121211222221211111121211212222111122111111111111111111111111111111111111111111", "positions_angstrom": [[10.088, 0.256, 9.563], [2.773, 7.508, 5.891], [5.548, 6.995, 6.695], [3.584, 1.217, 7.636], [2.844, 2.002, 11.793], [3.217, 6.475, 8.401], [0.088, 4.714, 10.286], [8.447, 1.728, 11.332], [4.524, 9.505, 9.213], [4.1, 8.432, 10.409], [8.307, 2.534, 8.92], [2.497, 7.604, 7.49], [5.8, 7.473, 12.692], [8.548, 8.969, 5.733], [0.393, 4.509, 6.47], [1.112, 10.352, 11.974], [6.854, 7.806, 7.207], [10.115, 5.268, 8.833], [4.035, 0.573, 9.021], [3.429, 9.488, 11.542], [9.142, 8.653, 8.303], [6.147, 5.694, 5.933], [2.276, 0.732, 5.504], [8.913, 0.657, 7.27], [9.094, 9.621, 11.585], [10.33, 0.14, 5.126], [3.332, 0.218, 13.845], [8.212, 4.478, 7.177], [2.524, 0.429, 11.415], [4.796, 1.503, 5.354], [9.177, 4.167, 10.898], [2.027, 4.667, 6.423], [3.151, 7.189, 9.872], [2.84, 4.666, 12.07], [5.16, 1.645, 9.534], [0.05, 9.358, 8.724], [5.329, 3.28, 9.332], [2.606, 0.59, 9.802], [5.298, 7.621, 11.138], [10.519, 7.945, 12.653], [6.69, 4.342, 6.634], [7.545, 0.778, 5.01], [4.416, 7.71, 5.739], [2.776, 3.269, 6.014], [8.784, 0.329, 10.566], [5.593, 3.934, 7.776], [2.401, 5.958, 5.455], [9.656, 5.201, 7.285], [9.346, 6.672, 6.674], [5.522, 0.426, 19.333], [8.824, 0.057, 5.738], [2.717, 3.456, 11.007], [0.164, 9.097, 11.522], [0.64, 8.561, 10.032], [1.202, 10.078, 5.831], [2.55, 5.073, 7.911], [4.798, 6.534, 8.055], [1.251, 3.555, 10.259], [3.908, 3.788, 9.924], [6.364, 1.635, 5.767], [6.565, 3.646, 10.362], [6.475, 1.238, 7.349], [8.092, 3.069, 10.45], [3.366, 1.736, 6.12], [7.773, 1.135, 8.332], [0.888, 9.844, 7.421], [1.786, 5.86, 12.453], [8.456, 7.984, 6.999], [6.737, 3.186, 5.522], [2.574, 7.254, 12.773], [7.523, 0.105, 9.551], [1.851, 8.677, 5.238], [2.628, 2.792, 21.494], [4.838, 2.146, 25.34], [10.054, 5.679, 21.824], [8.632, 5.924, 20.386], [1.484, 6.016, 21.278], [3.087, 0.998, 25.764], [1.824, 7.91, 20.641], [9.977, 5.396, 18.913], [3.085, 10.063, 24.237], [6.59, 10.062, 24.235], [7.712, 9.798, 17.731], [4.838, 3.399, 23.758], [8.427, 10.125, 20.064], [6.59, 8.689, 25.705], [10.088, 8.688, 25.716], [8.349, 8.651, 23.754], [2.586, 0.279, 16.668], [3.085, 6.25, 25.765], [5.06, 5.737, 19.955], [4.838, 0.674, 23.949], [10.085, 4.808, 24.241], [8.337, 5.927, 23.945], [6.589, 0.997, 25.763], [2.941, 10.068, 22.126], [8.278, 8.902, 21.734], [4.837, 7.396, 25.337], [9.162, 5.861, 16.963], [1.329, 8.65, 23.754], [8.34, 3.401, 23.756], [10.111, 9.837, 22.074], [6.544, 9.941, 22.039], [4.477, 1.871, 21.438], [1.337, 0.678, 23.948], [3.084, 4.81, 24.243], [4.836, 5.924, 23.95], [1.045, 4.203, 18.616], [7.179, 7.128, 21.49], [6.589, 3.438, 25.711], [6.069, 4.723, 22.113], [8.34, 0.677, 23.945], [5.77, 3.568, 18.541], [3.82, 3.62, 20.003], [1.336, 3.399, 23.761], [3.083, 8.69, 25.705], [6.587, 6.249, 25.764], [8.34, 2.144, 25.339], [6.587, 4.811, 24.24], [7.014, 9.816, 15.874], [4.838, 8.649, 23.754], [2.744, 3.916, 17.476], [3.178, 5.372, 22.119], [5.177, 6.599, 21.742], [3.114, 10.065, 19.487], [7.864, 2.055, 18.057], [7.498, 4.398, 20.087], [8.339, 7.396, 25.336], [10.002, 8.091, 16.968], [10.083, 3.436, 25.715], [1.249, 9.923, 20.869], [3.352, 7.74, 19.092], [1.334, 7.397, 25.338], [1.264, 4.035, 20.621], [10.084, 6.245, 25.766], [10.088, 10.058, 24.239], [10.087, 0.993, 25.766], [1.335, 5.925, 23.95], [4.674, 10.338, 21.25], [8.396, 9.296, 14.467], [1.559, 1.408, 20.775], [6.484, 2.98, 16.601], [3.087, 3.439, 25.716], [1.336, 2.144, 25.343], [8.218, 4.125, 16.56], [7.426, 7.334, 12.595], [5.214, 8.813, 13.379], [5.046, 6.483, 15.631], [10.498, 2.648, 17.98], [5.331, 6.267, 13.693], [4.208, 6.502, 17.566], [9.41, 7.891, 20.327], [0.601, 5.206, 16.686], [10.451, 2.991, 15.223], [5.436, 4.751, 16.399], [4.213, 4.745, 18.328], [7.022, 2.059, 20.821], [1.711, 4.436, 15.283], [9.033, 6.507, 14.974], [2.126, 8.32, 17.611], [3.978, 1.497, 15.212], [5.421, 2.493, 14.778], [0.717, 5.89, 11.196], [4.585, 8.237, 20.747], [9.528, 2.094, 16.453], [10.246, 0.346, 16.396], [4.664, 1.807, 17.12], [7.68, 1.362, 15.76], [1.071, 9.414, 16.572], [2.411, 5.856, 19.286], [1.451, 9.0, 14.827], [8.896, 7.751, 13.675], [3.163, 5.46, 15.234], [8.151, 6.968, 18.366], [7.323, 0.949, 19.387], [4.099, 10.493, 17.867], [0.963, 5.262, 13.728], [5.837, 3.602, 20.625], [6.439, 7.678, 15.861], [0.264, 9.696, 18.937], [2.595, 2.748, 14.992], [9.156, 8.734, 18.581], [4.794, 8.847, 17.935], [3.256, 8.786, 13.834], [3.756, 7.962, 15.354], [5.155, 10.345, 15.843]]}, "run_times": ["melt and quench of 2 cells with the learned potential PET-MAD, 64 runs (186 atoms): 3,165 to 6,610 s each on 4 vCPUs (AMD EPYC, Intel Xeon).", "r²SCAN relaxation, 128 runs (186 atoms): 113 to 1,153 s each on 16 vCPUs (AMD EPYC, Intel Xeon).", "HSE06 single point, 4 runs (186 atoms): 591 to 1,228 s each on 16 vCPUs (AMD EPYC, Intel Xeon)."]}